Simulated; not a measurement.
{"formula": "Ce2InGe2", "space_group": "P4/mbm", "property": "Bader charges", "method": {"name": "r²SCAN, with Bader's analysis of the density", "program": "our DFT code", "known_error": "In our tests on over 100 crystals, our DFT code's and VASP's mean charges of an element differed by 0.01 e in the median, and by about 0.3 e at most, in perchlorates, where our DFT code's match a calculation with all the electrons."}, "notes": ["A Bader charge is not an oxidation state: in a salt it's usually smaller, and in an alloy it also counts how the atoms share the space.", "Our own script averages the atoms' charges, and gives any maximum of the density on a bond between two like atoms of a non-metal or metalloid to those atoms.", "Electrons between the atoms, as in an electride, count as an atom's unless the density has a maximum there.", "The remaining notes are on the crystal's structure and ground state.", "r²SCAN leaves the 4f electron of trivalent Ce at the Fermi level, which can make an insulator a metal. A partly filled 4f shell has several states in r²SCAN, and a calculation can end in one that is up to 0.1 eV per atom above the lowest.", "r²SCAN can give a metal moments that are too large, or that the real one lacks, and can choose the wrong order."], "caution": "The crystal's structure or ground state is in some doubt; see the notes after the results.", "values": {"mean_charges_e": {"Ce": 1.35, "In": -0.37, "Ge": -1.17}, "mean_basin_volumes_Å3": {"Ce": 22.8, "In": 28.7, "Ge": 25.6}}, "structure": {"cell": {"a": 7.578, "c": 4.37}, "sites": [["Ce", "4g", 0.1814, 0.6814, 0], ["In", "2b", 0, 0, 0.5], ["Ge", "4h", 0.3832, 0.8832, 0.5]], "relaxed_in": "r²SCAN", "starting_structure": "a measured one from the Crystallography Open Database"}, "ground_state": {"method": "r²SCAN", "program": "our DFT code", "energy_above_hull_meV_per_atom": 0, "magnetic_order": "antiferromagnetic", "kind_of_order_is_decided_in_this_method": false}, "notes_on_the_results": {"notes": ["The remaining notes are on the crystal's structure and ground state.", "The magnetic order is undecided, since the lowest states are too close to rank with confidence."]}, "run_times": {"this_property": ["Our DFT code, r²SCAN single point with Bader charges (20 atoms, 192 k-points, spin-polarised): 2.2 min on 16 vCPUs (AMD EPYC)."]}}